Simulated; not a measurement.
{"formula": "RbCdSb", "space_group": "P6_3/mmc", "property": "effective masses", "method": {"name": "r²SCAN+rVV10 without spin–orbit coupling or phonons, as the bare bands' conductivity masses, averaged over each edge's carriers at 300 K", "program": "The DFT code and BoltzTraP2 26.3.1", "known_error": "In our tests against HSE06 with spin–orbit coupling, r²SCAN's mean masses were 8% off for the electrons of 12 semiconductors and 13% off for the holes of nine, which were mostly too light."}, "notes": ["A carrier's mass is the harmonic mean over directions.", "The distance to the next band is the least at one k-point, among the states within 0.1 eV of the edge.", "Spin–orbit coupling on its heavy atoms can change the masses markedly.", "Spin–orbit coupling splits a degenerate valence top, and can make the holes' density-of-states mass lighter.", "The remaining notes are on the crystal's structure and ground state.", "The ground state's two gaps alone don't show whether spin–orbit coupling has inverted the bands.", "With spin–orbit coupling a gap in r²SCAN+rVV10 is usually too narrow, unless the bands are inverted, so it needn't be nearer the real one than the gap without."], "caution": "The crystal's structure or ground state is in some doubt; see the notes after the results.", "values": {"electron_mass_mₑ": 0.053, "electron_masses_by_direction_mₑ": {"in the ab plane": 0.036, "along c": 0.6}, "electron_density_of_states_mass_mₑ": 0.082, "effective_density_of_conduction_states_at_300_K_per_cm3": 5.9e+17, "conduction_bottom_at": "Γ", "distance_to_the_next_conduction_band_eV": 0.1, "hole_mass_mₑ": 0.32, "hole_masses_by_direction_mₑ": {"in the ab plane": 0.22, "along c": 3.4}, "hole_density_of_states_mass_mₑ": 0.83, "effective_density_of_valence_states_at_300_K_per_cm3": 1.9e+19, "valence_top_at": "Γ", "distance_to_the_next_valence_band_eV": 0.0}, "structure": {"cell": {"a": 4.831, "c": 10.785}, "sites": [["Rb", "2a", 0, 0, 0], ["Cd", "2c", "1/3", "2/3", 0.25], ["Sb", "2d", "1/3", "2/3", 0.75]], "relaxed_in": "r²SCAN+rVV10", "starting_structure": "a calculated one from the Open Quantum Materials Database"}, "ground_state": {"method": "r²SCAN+rVV10", "program": "dft", "energy_above_hull_meV_per_atom": 13, "magnetic_order": "none"}, "notes_on_the_results": {"notes": ["Two bands meet at the valence top, to within 5 meV.", "The remaining notes are on the crystal's structure and ground state.", "The crystal lies 13 meV per atom above another structure of this formula, one built by analogy with a form of KCdSb, in space group P4/nmm.", "In r²SCAN+rVV10, a gap as narrow as this crystal's is often half the real one, or less."]}, "run_times": {"this_property": ["r²SCAN+rVV10 single point with band energies, 4 runs (6 atoms, 147 k-points): from 15 s (bands at 36 k-points) to 28 s (bands at 84 k-points) on 4 vCPUs (Intel Xeon), summing to 86 s.", "r²SCAN+rVV10 single point with band energies, 2 runs (6 atoms, 147 k-points, bands at 320 k-points): 9 to 10 s each on 16 vCPUs (Intel Xeon).", "BoltzTraP2, band interpolation and Boltzmann transport (6 atoms, 6 bands, 195 irreducible k-points): 15 s on 4 vCPUs (AMD EPYC).", "Together these used 12 vCPU-minutes."]}}